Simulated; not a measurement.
{"material": "Al3Zr", "structure_type": "L12", "space_group": "Pm-3m (221)", "method": "Plane-wave PAW DFT, on a perfect, fully ordered crystal. r²SCAN, PBEsol and RPBE each relaxed it at 0 K within its space group, and searched its primitive cell for a lower electronic or magnetic state. Each keeps its own lattice. The main method is r²SCAN, whose lattice and moments any further method takes, with no such search. Spin–orbit coupling is left out unless it's named. Each film or square line is a flawless single crystal at 295 K, with the bulk's bands, and with walls that are assumed to scatter every electron diffusely. Grain boundaries, liners, surface states and confinement are left out, so the narrowest widths only show that model's limit. It's solved in the relaxation-time approximation, in which each state takes the transport time of the nearest patch of the Fermi surface in the bulk's full Boltzmann solution for scattering by phonons. A mean is over 192 evenly spread orientations, as for long grains in series.", "lab_check": "This model passed its lab check on elemental metals' films. With diffuse faces the main method differed from 16 measured rises in resistivity of thin single-crystal films, of 6 elemental metals and nearly all from one laboratory, by 39% on average (12 too low), where our limit for passing is 50%, and gave about half of the one magnet's. It differed from 12 less certain values by a factor of 1.5 on average. An earlier study of this model missed a stricter limit on more films. Lines are unchecked. No compound has a firm check.", "conventional_cell_by_method": {"r²SCAN": {"a_A": 4.0863}, "PBEsol": {"a_A": 4.0716}, "RPBE": {"a_A": 4.1318}}, "primitive_cell_in_r²SCAN": {"vectors_A": [[4.0863, 0.0, 0.0], [0.0, 4.0863, 0.0], [0.0, 0.0, 4.0863]], "fractional_sites": [["Zr", 0.0, 0.0, 0.0], ["Al", 0.0, 0.5, 0.5], ["Al", 0.5, 0.0, 0.5], ["Al", 0.5, 0.5, 0.0]]}, "largest_difference_from_a_fuller_solution_on_the_Cartesian_axes_at_5_to_20_nm_percent": {"r²SCAN": 0.4, "PBEsol": 0.4, "RPBE": 0.4, "r²SCAN with spin–orbit coupling": 0.4}, "widths_nm": [2, 3, 4, 5, 7, 10, 15, 20, 30, 50], "mean_resistivity_uohm_cm": {"r²SCAN": {"bulk": 9.81, "film": [30.5, 24.3, 21.0, 18.9, 16.4, 14.4, 12.8, 12.0, 11.2, 10.6], "line": [56.5, 41.1, 33.4, 28.6, 23.2, 19.1, 15.8, 14.2, 12.7, 11.5]}, "PBEsol": {"bulk": 9.11, "film": [29.1, 23.2, 20.0, 17.9, 15.5, 13.6, 12.1, 11.3, 10.5, 9.92], "line": [54.7, 39.7, 32.1, 27.5, 22.2, 18.2, 15.0, 13.5, 11.9, 10.7]}, "RPBE": {"bulk": 10.3, "film": [31.1, 24.9, 21.5, 19.4, 16.9, 14.9, 13.4, 12.6, 11.8, 11.2], "line": [57.1, 41.7, 33.9, 29.2, 23.7, 19.6, 16.3, 14.7, 13.2, 12.0]}, "r²SCAN with spin–orbit coupling": {"bulk": 9.87, "film": [30.6, 24.4, 21.0, 19.0, 16.5, 14.5, 12.9, 12.1, 11.3, 10.7], "line": [56.6, 41.2, 33.4, 28.7, 23.3, 19.1, 15.9, 14.3, 12.7, 11.5]}}, "least_and_most_of_the_orientations_tried_in_r²SCAN_uohm_cm": {"film": {"5 nm": [17.9, 19.5], "10 nm": [14.0, 14.7], "20 nm": [11.8, 12.2]}, "line": {"5 nm": [27.3, 29.6], "10 nm": [18.6, 19.5], "20 nm": [14.1, 14.5]}}, "by_top_face_in_r²SCAN_uohm_cm": {"(001), with the current along [100]": {"film": {"5 nm": 18.7, "10 nm": 14.4, "20 nm": 12.1}, "line": {"5 nm": 29.1, "10 nm": 19.4, "20 nm": 14.4}}, "(001), with the current at right angles to [100]": {"film": {"5 nm": 18.7, "10 nm": 14.4, "20 nm": 12.1}, "line": {"5 nm": 29.1, "10 nm": 19.4, "20 nm": 14.4}}, "(110), with the current along [001]": {"film": {"5 nm": 19.5, "10 nm": 14.7, "20 nm": 12.2}, "line": {"5 nm": 29.2, "10 nm": 19.5, "20 nm": 14.5}}, "(110), with the current at right angles to [001]": {"film": {"5 nm": 17.9, "10 nm": 14.0, "20 nm": 11.8}, "line": {"5 nm": 27.3, "10 nm": 18.6, "20 nm": 14.1}}, "(111), with the current along [10-1]": {"film": {"5 nm": 18.2, "10 nm": 14.1, "20 nm": 11.9}, "line": {"5 nm": 27.4, "10 nm": 18.6, "20 nm": 14.1}}, "(111), with the current at right angles to [10-1]": {"film": {"5 nm": 18.2, "10 nm": 14.1, "20 nm": 11.9}, "line": {"5 nm": 28.9, "10 nm": 19.1, "20 nm": 14.2}}}, "mean_resistivity_of_a_10_nm_line": {"range_across_methods_as_percent_of_their_mean": 7.4, "over_copper's_in_the_same_functional": {"r²SCAN": 2.35, "PBEsol": 2.26, "RPBE": 2.25, "r²SCAN with spin–orbit coupling": 2.36}}, "mean_resistivity_of_a_5_nm_line": {"range_across_methods_as_percent_of_their_mean": 5.8, "over_copper's_in_the_same_functional": {"r²SCAN": 1.97, "PBEsol": 1.92, "RPBE": 1.89, "r²SCAN with spin–orbit coupling": 1.98}}, "run_times": ["r²SCAN relaxation of the crystal, with a search for lower electronic states, in the DFT code (4 atoms): 18 s on 16 vCPUs (AMD EPYC).", "PBEsol relaxation of the crystal, with a search for lower electronic states, in the DFT code (4 atoms): 14 s on 32 vCPUs (AMD EPYC).", "RPBE relaxation of the crystal, with a search for lower electronic states, in the DFT code (4 atoms): 15 s on 32 vCPUs (AMD EPYC).", "r²SCAN phonons and phonon-limited resistivity, in the DFT code (4 atoms): 217 s on 32 vCPUs (AMD EPYC).", "PBEsol phonons and phonon-limited resistivity, in the DFT code (4 atoms): 124 s on 32 vCPUs (AMD EPYC).", "RPBE phonons and phonon-limited resistivity, in the DFT code (4 atoms): 113 s on 32 vCPUs (AMD EPYC).", "r²SCAN with spin–orbit coupling phonons and phonon-limited resistivity, in the DFT code (4 atoms): 803 s on 32 vCPUs (AMD EPYC)."]}